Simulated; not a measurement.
{"formula": "Ni3Pt", "space_group": "Pnma", "property": "plasma frequency and Fermi velocity", "method": {"name": "r²SCAN", "program": "The DFT code and BoltzTraP2 26.3.1", "known_error": "In our tests on 28 metals, its plasma frequencies missed the measured ones by 13% in the median and were mostly too high, most of all in the magnets Fe and FeSn, at 1.7 and 2.6 times the measured."}, "notes": ["BoltzTraP2 interpolated the bands from 8946 irreducible k-points. The sums over the Fermi surface are at 300 K, without spin–orbit coupling. The plasma frequency is Drude's, unscreened. All electrons are taken to have one mean free path λ, which isn't calculated. Correlations that make electrons heavier are left out.", "These are the figures of the magnetic order that is given, and can change much with that order.", "The remaining notes are on the crystal's structure and ground state.", "r²SCAN can give a metal moments that are too large, or that the real one lacks, and can choose the wrong order."], "structure": {"cell": {"a": 4.487, "b": 8.361, "c": 5.13}, "sites": [["Ni", "4c", 0.0815, 0.25, 0.1245], ["Ni", "8d", 0.2417, 0.5015, 0.871], ["Pt", "4c", 0.0783, 0.25, 0.6118]], "relaxed_in": "r²SCAN", "starting_structure": "a calculated one from the Alexandria database"}, "values": {"plasma_frequency_eV": 5.06, "rms_fermi_velocity_1e5_m_per_s": 3.97, "resistivity_times_mean_free_path_1e-16_ohm_m2": 9.74, "lowest_plasma_frequency_eV": 4.49, "highest_plasma_frequency_eV": 5.44, "resistivity_times_mean_free_path_along_best_axis_1e-16_ohm_m2": 8.42, "resistivity_times_mean_free_path_along_worst_axis_1e-16_ohm_m2": 12.2, "spin_polarisation_of_current_percent": 41}, "ground_state": {"method": "r²SCAN", "program": "dft", "energy_above_hull_meV_per_atom": 32, "magnetic_order": "ferromagnetic"}, "notes_on_the_results": {"notes": ["The plasma frequency is 5.44 eV along c, 5.19 along a and 4.49 along b, with a root mean square of 5.06.", "The resistivity times λ is 8.42 × 10⁻¹⁶ Ω m² along c, 9.34 along a and 12.2 along b, with a harmonic mean of 9.74.", "The mean plasma frequency is 4.25 eV for the majority spin and 2.74 eV for the minority spin, which add in squares. In these sums the two spins have 0.15 and 0.59 states per eV and atom, with root-mean-square velocities of 7.37 and 2.41 × 10⁵ m/s. With one relaxation time, the current's spin polarisation is 41%, in favour of the majority spin.", "The remaining notes are on the crystal's structure and ground state.", "The crystal lies 32 meV per atom above another structure of this formula, one from the Materials Project in space group Pm-3m."]}, "run_times": {"this_property": ["r²SCAN single point with band energies, 67 runs (16 atoms, 448 k-points, spin-polarised): from 40 s (bands at 80 k-points) to 1.8 min (bands at 255 k-points) on 16 vCPUs (AMD EPYC), summing to 78 min.", "BoltzTraP2, band interpolation and Boltzmann transport, 4 runs (16 atoms, 30 bands): from 20 s (80 irreducible k-points) to 27 s (1,200 irreducible k-points) on 4 vCPUs, summing to 92 s.", "BoltzTraP2, band interpolation and Boltzmann transport, 2 runs (16 atoms, 30 bands): 1.8 min (3,315 irreducible k-points) and 10 min (8,946 irreducible k-points) on 32 vCPUs (AMD EPYC).", "Together these used 27 vCPU-hours."]}}